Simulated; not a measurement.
{"formula": "Zr5Ru19P12", "space_group": "P-62m", "property": "relaxed structure and formation energy", "method": {"name": "r²SCAN", "program": "dft", "known_error": "On compounds other than oxides and halides in our tests, it missed measured formation enthalpies by 0.06 eV per atom and volumes by 1.6% on average. Its competing phases and elements may have used any of our builds. Put on one zero, their energies agreed within 0.13 meV per atom in nine of ten, but about one magnetic run in fifty ended in another state."}, "notes": ["A learned potential took the relaxation's first steps, and DFT finished it. No distortion of lower symmetry was looked for, except any that an order of spins or orbitals brings, so the crystal may be unstable against one.", "The hull is built from a list of measured and predicted phases of these elements, in the same method. Most of those were relaxed by a learned potential and then loosely by DFT, which in a few left the potential's cell as it was.", "In our tests the cohesive energies of 22 transition metals missed by 0.4 eV per atom on average, and a compound carries its elements' errors in proportion.", "The states at the Fermi level are averaged over about 0.1 eV.", "A label such as Zr1 counts that element's sites, in the structure's order.", "The formation energy is relative to ω-Zr (lower in r²SCAN than its usual form), hcp Ru and black P (measured enthalpies usually start from red P or else from white P, which lies higher).", "Our list of phases has no other structure of this formula, so none was compared."], "structure": {"cell": {"a": 12.334, "c": 3.891}, "sites": [["Zr", "2c", "1/3", "2/3", 0], ["Zr", "3g", 0.1897, 0, 0.5], ["Ru", "1a", 0, 0, 0], ["Ru", "3f", 0.5556, 0, 0], ["Ru", "3g", 0.7209, 0, 0.5], ["Ru", "6j", 0.1843, 0.8101, 0], ["Ru", "6k", 0.1281, 0.4942, 0.5], ["P", "3f", 0.3707, 0, 0], ["P", "3f", 0.8194, 0, 0], ["P", "6k", 0.1728, 0.6938, 0.5]], "relaxed_in": "r²SCAN", "before_relaxation": {"source": "a calculated one from the Materials Cloud three-dimensional crystals database, as copied in the data set Massive Atomic Diversity", "space_group": "P-62m", "cell": {"a": 12.284, "c": 3.859}, "sites": [["Zr", "2c", "1/3", "2/3", 0], ["Zr", "3g", 0.1903, 0, 0.5], ["Ru", "1a", 0, 0, 0], ["Ru", "3f", 0.5564, 0, 0], ["Ru", "3g", 0.7211, 0, 0.5], ["Ru", "6j", 0.1842, 0.8099, 0], ["Ru", "6k", 0.1274, 0.4934, 0.5], ["P", "3f", 0.3709, 0, 0], ["P", "3f", 0.8199, 0, 0], ["P", "6k", 0.1727, 0.6933, 0.5]]}}, "values": {"formation_energy_eV_per_atom": -0.886, "energy_above_hull_meV_per_atom": 0, "cohesive_energy_eV_per_atom": 6.13, "band_gap_eV": 0.0, "states_at_fermi_level_per_eV_per_atom": 0.46, "unenhanced_sommerfeld_coefficient_mJ_per_K2_per_mol_of_atoms": 1.09, "density_g_per_cm3": 8.9, "volume_Å3_per_atom": 14.24, "magnetic_order": "none", "dimensions_of_bonding": 3, "is_polar": false, "nearest_neighbours_Å": {"Ru–P": 2.23, "Zr–P": 2.91}, "neighbours": {"Zr1": "6 P at 2.91 Å and 9 Ru (6 at 3.06 and 3 at 3.12 Å) [ZrP₆ trigonal prism]", "Zr2": "6 P (2 at 2.96 and 4 at 3.00 Å) and 10 Ru (4 at 3.02, 4 at 3.04 and 2 at 3.27 Å) [ZrP₆ trigonal prism; 2 more P at 3.68 Å]", "Ru1": "3 P at 2.23 Å and 6 Zr at 3.04 Å [RuP₃ trigonal plane]", "Ru2": "5 P (1 at 2.28 and 4 at 2.76 Å) and 8 Ru (2 at 2.81, 2 at 2.82 and 4 at 2.84 Å) [1 more P at 3.25 Å]", "Ru3": "4 P (2 at 2.29 and 2 at 2.32 Å), 6 Ru (4 at 2.77 and 2 at 2.82 Å) and 2 Zr at 3.04 Å [RuP₄ tetrahedron, angles 106 to 116°]", "Ru4 and Ru5": "4 P at 2.24 to 2.49 Å, 5 Ru at 2.74 to 2.84 Å and 3 Zr at 3.02 to 3.27 Å [RuP₄ tetrahedron, uneven bonds, angles 103 to 117°]", "P1": "7 Ru (1 at 2.28, 2 at 2.32 and 4 at 2.49 Å) and 2 Zr at 2.96 Å", "P2": "5 Ru (1 at 2.23, 2 at 2.29 and 2 at 2.33 Å) and 4 Zr at 3.00 Å", "P3": "7 Ru (5 at 2.24 to 2.38 and 2 at 2.76 Å) and 2 Zr at 2.91 Å"}, "shortest_distances_of_other_pairs_Å": {"Zr–Zr": 3.89}, "lowest_mixture_of_other_formulas": [{"formula": "Zr2Ru12P7", "space_group": "P-6", "share_of_atoms": 0.817, "formation_energy_eV_per_atom": -0.795, "structure_is_by_analogy": true}, {"formula": "ZrRuP", "space_group": "Pnma", "share_of_atoms": 0.183, "formation_energy_eV_per_atom": -1.219, "structure_is_from": "the Materials Project"}], "energy_above_that_mixture_meV_per_atom": -13}, "notes_on_the_results": {"notes": ["Through its 6 P, Zr1 shares faces with 2 Zr, edges with 12 Ru, and corners with 18 Ru. Through its 6 P, Zr2 shares faces with 2 Zr, edges with 2 Zr and 10 Ru, and corners with 4 Zr (Zr–P–Zr 139°) and 14 Ru. Through its 3 to 5 P, each Ru shares edges with 2 to 6 Zr and 0 to 10 Ru, and corners with 0 to 8 Zr and 8 to 14 Ru (Ru–P–Ru 103 to 146°).", "No lower state came from starting with parallel or opposed spins."]}, "run_times": {"relaxation_and_ground_state": ["The learned potential PET-MAD, first guess at the structure, which DFT may not use (36 atoms): 13 s on 4 vCPUs (Intel Xeon).", "r²SCAN single point, 12 runs: from 40 s (36 atoms, 81 k-points, light settings) to 4.7 min (72 atoms, 45 k-points, spin-polarised, light settings) on 4 vCPUs, summing to 24 min.", "r²SCAN single point, 2 runs (spin-polarised, light settings): 36 s (36 atoms, 81 k-points) and 3.8 min (72 atoms, 80 k-points) on 16 vCPUs.", "r²SCAN relaxation (36 atoms, 90 k-points, 5 steps): 32 s on 16 vCPUs (AMD EPYC).", "r²SCAN single point with band energies (36 atoms, 160 k-points, bands at 76 k-points): 3.4 min on 4 vCPUs (Intel Xeon 6975P-C).", "Together these used 3.2 vCPU-hours."]}}